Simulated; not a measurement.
{"formula": "SrSnSiS4", "space_group": "P2_1/m", "property": "Seebeck coefficient against doping and temperature", "of": {"carriers": "electrons"}, "method": {"name": "Boltzmann equation at a constant relaxation time, on r²SCAN's bands with spin–orbit coupling", "program": "The DFT code and BoltzTraP2 26.3.1", "known_error": "In our only tests with gaps over 1 eV in r²SCAN, on three oxides and TiCoSb, whose gaps reach 2.2 eV, it fell short of all 14 measured coefficients, typically by a third. Our checks add no k-points between the lines that a note describes, so a value can occasionally be off by several times what they show, above all where many bands cross near an edge, as in a supercell."}, "notes": ["Each mass is that of one parabolic band with as many electrons and the same conductivity or Seebeck coefficient.", "While one sign of carrier conducts, the coefficient depends on how the relaxation time changes with energy, and not on its length. The second set of values has scattering in proportion to the density of states, which in doped crystals missed measurements by more, nearly always falling short, and sometimes had the wrong sign.", "The highest power factor is sought among the dopings of 10¹⁷ to 10²¹ per cm³ that give the coefficient the carriers' own sign, and leave the Fermi level within 0.5 eV of the gap.", "Doping only moves the Fermi level in the static crystal's bands, which is crude at 10²¹ per cm³. Phonon drag and polarons are left out, and whether the crystal can be so doped or so heated isn't calculated.", "The remaining notes are on the crystal's structure and ground state.", "The gap in r²SCAN is typically 20 to 30% too narrow, by our tests."], "caution": "Some of these results are doubtful; see the notes after them.", "values": {"net_doping_per_cm3": [1e+18, 1e+19, 1e+20, 1e+21], "seebeck_coefficient_microvolt_per_K": {"300 K": [-586, -388, -193, -31], "600 K": [-647, -448, -250, -60], "900 K": [-678, -480, -281, -86]}, "seebeck_coefficient_with_scattering_by_density_of_states_microvolt_per_K": {"300 K": [-568, -371, -185, -21], "600 K": [-637, -439, -242, -45], "900 K": [-666, -467, -268, -66]}, "seebeck_coefficient_by_axis_microvolt_per_K": {"best conducting": {"300 K": [-584, -386, -191, -34], "600 K": [-646, -447, -249, -68], "900 K": [-681, -482, -284, -96]}, "second": {"300 K": [-600, -402, -206, -25], "600 K": [-652, -454, -254, -42], "900 K": [-672, -473, -273, -55]}, "third": {"300 K": [null, null, null, -48], "600 K": [null, null, null, -98], "900 K": [null, null, null, -172]}}, "conductivity_over_relaxation_time_1e18_per_ohm_m_s": {"300 K": [0.029, 0.29, 2.9, 27], "600 K": [0.028, 0.28, 2.8, 25], "900 K": [0.027, 0.27, 2.7, 23]}, "conductivity_over_relaxation_time_by_axis_1e18_per_ohm_m_s": {"best conducting": {"300 K": [0.06, 0.6, 6.0, 52], "600 K": [0.057, 0.57, 5.7, 51], "900 K": [0.055, 0.55, 5.4, 49]}, "second": {"300 K": [0.024, 0.24, 2.5, 26], "600 K": [0.026, 0.26, 2.6, 23], "900 K": [0.025, 0.25, 2.4, 20]}, "third": {"300 K": [null, null, null, 0.88], "600 K": [null, null, null, 1.0], "900 K": [null, null, null, 1.2]}}, "fermi_level_above_the_conduction_band_bottom_eV": {"300 K": [-0.11, -0.05, 0.02, 0.21], "600 K": [-0.28, -0.16, -0.03, 0.2], "900 K": [-0.45, -0.27, -0.09, 0.19]}, "conductivity_mass_in_electron_masses": {"300 K": [0.97, 0.97, 0.97, 1.1], "600 K": [0.99, 0.99, 1.0, 1.1], "900 K": [1.0, 1.0, 1.1, 1.2]}, "seebeck_mass_in_electron_masses": {"300 K": [2.1, 2.0, 2.0, 1.0], "600 K": [1.6, 1.6, 1.6, 1.0], "900 K": [1.4, 1.4, 1.4, 1.0]}, "highest_power_factor_over_relaxation_time_1e10_W_per_m_K2_s": {"300 K": 11, "600 K": 20, "900 K": 27}, "doping_at_that_power_factor_per_cm3": {"300 K": 1e+20, "600 K": 2e+20, "900 K": 3e+20}, "seebeck_coefficient_at_that_power_factor_microvolt_per_K": {"300 K": -165, "600 K": -174, "900 K": -178}, "gap_of_these_bands_eV": 2.28}, "structure": {"cell": {"a": 6.546, "b": 6.534, "c": 8.404, "beta": 107.64}, "sites": [["Sr", "2e", 0.2242, 0.25, 0.0427], ["Sn", "2e", 0.2343, 0.25, 0.5496], ["Si", "2e", 0.7807, 0.25, 0.2152], ["S", "2e", 0.5725, 0.25, 0.3601], ["S", "2e", 0.6455, 0.25, 0.9542], ["S", "4f", -0.0033, -0.0004, 0.7177]], "relaxed_in": "r²SCAN", "starting_structure": "a calculated one from the Alexandria database"}, "ground_state": {"method": "r²SCAN", "program": "dft", "energy_above_hull_meV_per_atom": 44, "magnetic_order": "none"}, "notes_on_the_results": {"notes": ["The bands have a gap of 2.28 eV, against a gap of 2.31 eV without spin–orbit coupling.", "Within 0.3 eV of their bottom, the conduction bands have minima at Γ (one valley) and at the zone-boundary point k = (0.5, 0, −0.5) (one valley, 0.01 eV higher). Here k is in the reciprocal axes of the conventional cell. Valleys with a barrier of under 15 meV between them count as one. Where two bands cross, the interpolation can make the crossing look like a valley.", "The sums count the calculated bands' states within 1.2 eV of the band edges, with BoltzTraP2's limit on the Fermi function's argument (fd._FD_XMAX) set to 60. For the second set, our script finds the mean squared velocity at each energy in bins of 0.005 meV, on up to eight randomly shifted k-meshes.", "BoltzTraP2 interpolated the bands from 3,929 k-points that symmetry leaves distinct, and misses further points near the edges by about 1 meV. The crystal's lattice planes lie up to 8.0 Å apart, so each k-point near a band edge was put on a line of 16 across the zone, at right angles to those planes. As a check, the sums were repeated with lines of half as many, and with a Fourier series that is smoother from one line to the next, each time with other random shifts. That changes the given tables of Seebeck coefficients and conductivities by 5% or less, with a coefficient's size taken as at least 86 μV/K and at most 500. Any that it changes by over 5%, or doesn't give, is null, as is an axis's coefficient wherever its conductivity is. So is any mass or power factor that rests on one, or itself changes by over 10%, or whose best doping isn't settled.", "The values without an axis are for grains of all orientations side by side. In so low a symmetry the axes are the conductivity's principal ones, which are found anew at each doping and temperature. It can conduct under 5% as well along the third as it does at best, so the coefficient there is of little use."]}, "run_times": {"this_property": ["r²SCAN+SOC single point with band energies, 4 runs (14 atoms, 30 k-points): from 14 s (bands at 12 k-points) to 1.8 min (bands at 195 k-points) on 16 vCPUs (Intel Xeon), summing to 4.4 min.", "r²SCAN+SOC single point with band energies, 15 runs (14 atoms, 30 k-points): from 83 s (bands at 234 k-points) to 6.0 min (bands at 235 k-points) on 16 vCPUs (Intel Xeon), summing to 45 min.", "BoltzTraP2, band interpolation and Boltzmann transport (14 atoms, 13 bands, 3,929 irreducible k-points): 4.0 min on 16 vCPUs (AMD EPYC).", "BoltzTraP2, band interpolation and Boltzmann transport, 2 runs (14 atoms, 13 bands): 84 s (1,973 irreducible k-points) and 1.9 min (3,929 irreducible k-points) on 4 vCPUs (AMD EPYC).", "BoltzTraP2, band interpolation and search for valleys (14 atoms, 13 bands, 419 irreducible k-points): 12 s on 4 vCPUs (AMD EPYC).", "Together these used 15 vCPU-hours."]}}